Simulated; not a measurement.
{"formula": "Sr12RhAu6", "space_group": "R-3", "property": "relaxed structure and formation energy", "method": {"name": "r²SCAN", "program": "dft", "known_error": "On alloys and other crystals with few anions or none in our tests, it missed measured formation enthalpies by 0.05 eV per atom and volumes by 1.5% on average. Its competing phases and elements may have used any of our builds. Put on one zero, their energies agreed within 0.13 meV per atom in nine of ten, but about one magnetic run in fifty ended in another state."}, "notes": ["A learned potential took the relaxation's first steps, and DFT finished it. No distortion of lower symmetry was looked for, except any that an order of spins or orbitals brings, so the crystal may be unstable against one.", "The values with spin–orbit coupling rest on a further run, with no atom moved. All the others leave it out.", "The hull is built from a list of measured and predicted phases of these elements, in the same method. Most of those were relaxed by a learned potential and then loosely by DFT, which in a few left the potential's cell as it was.", "In our tests the cohesive energies of 22 transition metals missed by 0.4 eV per atom on average, and a compound carries its elements' errors in proportion.", "The states at the Fermi level are averaged over about 0.1 eV.", "A label such as Sr1 counts that element's sites, in the structure's order.", "The formation energy is relative to fcc Sr (ferromagnetic in r²SCAN, unlike the real metal; the moments lower that metal by about 8 meV per Sr atom), fcc Rh and fcc Au.", "Our list of phases has no other structure of this formula, so none was compared."], "values": {"formation_energy_eV_per_atom": -0.552, "energy_above_hull_meV_per_atom": 33, "cohesive_energy_eV_per_atom": 3.05, "band_gap_eV": 0.0, "states_at_fermi_level_per_eV_per_atom": 0.47, "unenhanced_sommerfeld_coefficient_mJ_per_K2_per_mol_of_atoms": 1.11, "density_g_per_cm3": 5.46, "volume_Å3_per_atom": 37.36, "magnetic_order": "none", "formation_energy_with_spin_orbit_eV_per_atom": -0.553, "band_gap_with_spin_orbit_eV": 0.0, "states_at_fermi_level_with_spin_orbit_per_eV_per_atom": 0.5, "dimensions_of_bonding": 3, "is_polar": false, "nearest_neighbours_Å": {"Sr–Rh": 2.91, "Sr–Au": 3.08}, "neighbours": {"Sr1": "4 Au at 3.08 to 3.31 Å and 3 Sr (1 at 3.91 and 2 at 3.93 Å)", "Sr2": "1 Rh at 2.91 Å and 3 Au (1 at 3.19, 1 at 3.20 and 1 at 3.67 Å)", "Rh": "6 Sr at 2.91 Å [octahedron, angles 85 to 95°]", "Au": "7 Sr at 3.08 to 3.67 Å"}, "shortest_distances_of_other_pairs_Å": {"Sr–Sr": 3.9}, "lowest_mixture_of_other_formulas": [{"formula": "Sr3Au2", "space_group": "R-3", "share_of_atoms": 0.789, "formation_energy_eV_per_atom": -0.693, "structure_is_from": "the Materials Project"}, {"formula": "Sr5Rh2", "space_group": "C2/c", "share_of_atoms": 0.123, "formation_energy_eV_per_atom": -0.195, "structure_is_from": "Alexandria"}, {"formula": "Sr4Rh", "space_group": "Cmce", "share_of_atoms": 0.088, "formation_energy_eV_per_atom": -0.169, "structure_is_from": "OQMD"}], "energy_above_that_mixture_meV_per_atom": 33}, "structure": {"cell": {"a": 13.825, "c": 12.866}, "sites": [["Sr", "18f", 0.0277, 0.2144, 0.3925], ["Sr", "18f", 0.0381, 0.1956, 0.8826], ["Rh", "3a", 0, 0, 0], ["Au", "18f", 0.0445, 0.2649, 0.6451]], "relaxed_in": "r²SCAN", "before_relaxation": {"source": "a calculated one from the Alexandria database", "space_group": "R-3", "cell": {"a": 13.927, "c": 12.941}, "sites": [["Sr", "18f", 0.0283, 0.2138, 0.3921], ["Sr", "18f", 0.0387, 0.1956, 0.8821], ["Rh", "3a", 0, 0, 0], ["Au", "18f", 0.0444, 0.2652, 0.6446]]}}, "notes_on_the_results": {"notes": ["No lower state came from starting with parallel spins."]}, "run_times": {"relaxation_and_ground_state": ["The learned potential PET-MAD, first guess at the structure, which DFT may not use (19 atoms): 12 s on 4 vCPUs (AMD EPYC).", "r²SCAN single point, 4 runs (19 atoms): from 5 s (54 k-points, light settings) to 21 s (54 k-points, spin-polarised, light settings) on 16 vCPUs, summing to 63 s.", "r²SCAN relaxation, 2 runs (19 atoms): 12 s (4×4×4 k-mesh, 5 steps) and 44 s (162 k-points, 2 steps) on 16 vCPUs.", "r²SCAN single point with band energies (19 atoms, 81 k-points, bands at 70 k-points): 60 s on 16 vCPUs (Intel Xeon).", "r²SCAN single point with density of states (19 atoms, 54 k-points, 432-point k-mesh for the density of states): 38 s on 16 vCPUs (Intel Xeon).", "r²SCAN+SOC single point with density of states (19 atoms, 54 k-points, 432-point k-mesh for the density of states): 1.9 min on 16 vCPUs (Intel Xeon).", "Together these used 89 vCPU-minutes."]}}